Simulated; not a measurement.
{"formula": "V4MnFe", "space_group": "C2/m", "property": "magnetic moments under pressure", "method": {"name": "r²SCAN, from cells of slightly less and more volume with the shape and atoms relaxed, at 0 K", "program": "dft", "known_error": "In our tests of r²SCAN on three strongly magnetic metals, the net moment's fall with pressure was within 12% of the measured one in two of them, but three times too small in YFe₂, and in 29 crystals whose d ln m/d ln V was 1 or more, another meta-GGA found no magnetic order in half, and typically differed by a factor of two in the rest."}, "notes": ["r²SCAN can give V, Cr or Mn moments that are too large, or that the real metal lacks, and may then make it far too soft. In one test, on ten metals in which a third or more of the atoms were of those elements and had at least 1 μB, three bulk moduli were 24 to 43% below the measured ones, and the rest within 18%.", "The remaining notes are on the crystal's structure and ground state.", "r²SCAN puts the magnetic metals Cr, Fe and Co too low in energy beside many of their compounds, so one that has been made can seem unstable, most of all where that element is among its competing phases.", "r²SCAN can give a metal moments that are too large, or that the real one lacks, and can choose the wrong order."], "structure": {"cell": {"a": 9.332, "b": 2.938, "c": 5.901, "beta": 108.44}, "sites": [["V", "4i", 0.3355, 0, 0.6681], ["V", "4i", 0.3364, 0, 0.1678], ["Mn", "2a", 0, 0, 0], ["Fe", "2c", 0, 0, 0.5]], "relaxed_in": "r²SCAN", "starting_structure": "a calculated one from the Alexandria database"}, "values": {"log_moment_slope_with_log_volume": 4.25, "hydrostatic_bulk_modulus_GPa": 103}, "ground_state": {"method": "r²SCAN", "program": "dft", "energy_above_hull_meV_per_atom": 14, "magnetic_order": "antiferromagnetic"}, "notes_on_the_results": {"notes": ["With 2% less and more volume (steps of 0.02 in ln V), and the shape and atoms relaxed, in the same magnetic order, the pressure changes by +2.13 and −2.01 GPa, which is a bulk modulus of 103 GPa. Each 1% of volume changes a by 0.27%, b by 0.35% and c by 0.40%, and the angles too.", "The integral of the spin density's size, which is 1.66 μB per atom, changes by −9.04% when squeezed and by +7.95% when stretched, so d ln m/d ln V is 4.25."]}, "run_times": {"this_property": ["r²SCAN relaxation in a fixed cell, 9 runs (12 atoms, 594 k-points, spin-polarised): from 25 s (1 step) to 52 s (4 steps) on 16 vCPUs (AMD EPYC), summing to 5.3 min."]}}